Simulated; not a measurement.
{"formula": "LaNbO4", "space_group": "Cmc2_1", "property": "orbital make-up of the electronic states", "method": {"name": "r²SCAN, with Löwdin's projections of the states", "program": "our DFT code", "known_error": "In our tests on 61 crystals, our DFT code and VASP agreed within 0.05 eV on a centre and 1 point on a share nine times in ten, but another choice of orbitals often changes a share by 10 to 60% of itself, and typically moves a centre by 0.1 eV, or by 0.3 for an early metal's d and 0.7 for a metal's p."}, "notes": ["Our DFT code projects the states on free atoms' orbitals, made orthogonal by Löwdin's method, and our own script averages over energy, so counts and shares are approximate.", "A shell's centre is the mean energy of the middle 80% of its filled states, over all its element's atoms, and its marks are the means around their 10% and 90% points. Its count includes its share of the bonds, so a formally empty shell has one too.", "What a shell has below the lowest energy that is counted, as in the 2s bands of N, O and F, is left out, so its count can be short.", "Energies are from the valence-band top, and states are counted down to −12 eV. A shell may have gaps between its marks, so its centre is a mean and needn't be a level. Weight in a distant band can pull a mark far out, and the centre too.", "The shares of the highest filled and the lowest empty state are means over any states that are degenerate with them. Those within 0.3 eV can differ, since a flatter band nearby can outweigh that state.", "The rest of the states lies in shells that aren't named, such as most elements' outer s, or in no orbital, as between the atoms. Most metals' empty p shells aren't projected on, so their neighbours' counts and shares take in part of that weight.", "The d shell of La is wide enough to take in part of the neighbours' states, so its weight in the filled states can be too high.", "The f shell of La is empty in the free atom, so its count is mixed in from other states, and its weight in the filled states depends much on the projection.", "r²SCAN puts the empty f levels of La too low, so their share of the lowest empty states can be too high.", "The remaining notes are on the crystal's structure and ground state.", "In a wide-gap oxide of Ti, V, Nb, Ta, Mo or W, the gap in r²SCAN is typically 0 to 15% below the measured edge of absorption, by our tests."], "caution": "The crystal's structure or ground state is in some doubt; see the notes after the results.", "values": {"filled_shells": {"La 5d": {"electrons_per_atom": 1.0, "centre_eV": -2.44, "lower_mark_eV": -4.0, "upper_mark_eV": -0.8}, "La 4f": {"electrons_per_atom": 0.2, "centre_eV": -1.32, "lower_mark_eV": -3.1, "upper_mark_eV": -0.3}, "Nb 4d": {"electrons_per_atom": 2.5, "centre_eV": -3.46, "lower_mark_eV": -4.5, "upper_mark_eV": -1.8}, "O 2p": {"electrons_per_atom": 4.8, "centre_eV": -1.92, "lower_mark_eV": -4.0, "upper_mark_eV": -0.4}}, "shares_within_0.3_eV_of_the_valence_band_top_percent": {"O 2p": 94, "La 4f": 1, "La 5d": 1, "Nb 4d": 1, "the rest": 2}, "shares_within_0.3_eV_of_the_conduction_band_bottom_percent": {"Nb 4d": 77, "O 2p": 14, "La 5d": 4, "La 4f": 3, "the rest": 2}, "shares_of_the_highest_filled_state_percent": {"O 2p": 95, "La 4f": 2, "La 5d": 1, "the rest": 1}, "shares_of_the_lowest_empty_state_percent": {"Nb 4d": 82, "O 2p": 11, "La 5d": 5, "La 4f": 2, "the rest": 1}}, "structure": {"cell": {"a": 3.947, "b": 14.639, "c": 5.682}, "sites": [["La", "4a", 0, 0.1702, 0], ["Nb", "4a", 0, 0.4148, 0.0497], ["O", "4a", 0, 0.0861, 0.5923], ["O", "4a", 0, 0.2998, 0.2585], ["O", "4a", 0, 0.3377, 0.7868], ["O", "4a", 0, 0.4682, 0.4037]], "relaxed_in": "r²SCAN", "starting_structure": "a calculated one from the Alexandria database"}, "ground_state": {"method": "r²SCAN", "program": "our DFT code", "energy_above_hull_meV_per_atom": 33, "magnetic_order": "none"}, "notes_on_the_results": {"notes": ["The remaining notes are on the crystal's structure and ground state.", "The crystal lies 33 meV per atom above another structure of this formula, a measured one (COD 1525401) in space group C2/c."]}, "run_times": {"this_property": ["Our DFT code, r²SCAN single point with density of states (12 atoms, 245 k-points, 2,250-point k-mesh for the density of states): 40 s on 16 vCPUs (AMD EPYC)."]}}